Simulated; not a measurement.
{"formula": "Ag5CoF8", "space_group": "I-4", "property": "refractive index and optical absorption", "method": {"name": "r²SCAN+U by independent particles, moved to HSE06's gap, without excitons, local fields, phonons or spin–orbit coupling", "program": "dft", "known_error": "We have no test on magnets, and in our tests on 54 other crystals with direct gaps over 1.2 eV, it missed the refractive index measured below the gap by 3% on average."}, "notes": ["HSE06 can hold up moments and open a false gap in a compound that is really a metal, as many with one d electron or a mixed valence are.", "The onsets share the error of HSE06's gap. In our tests on 44 magnetic insulators of 3d metals, HSE06 missed the measured gap, mostly an edge of absorption, by 0.7 eV on average, and was usually too wide.", "Coordinates of k are in the reciprocal axes of the conventional cell.", "The remaining notes are on the crystal's structure and ground state.", "r²SCAN+U can choose the wrong magnetic order, or give one to a crystal that really has none."], "caution": "Some of these results are doubtful; see the notes after them.", "values": {"refractive_index_at_long_wavelengths": 2.15, "electronic_permittivity": 4.65, "refractive_index_at_589_nm": 1.55, "refractive_index_at_589_nm_by_polarisation": {"across c": 1.46, "along c": 1.72}, "birefringence_at_long_wavelengths": 0.345, "birefringence_at_589_nm": 0.253, "abbe_number": null, "onset_of_direct_absorption_at_1_per_μm_eV": 1.45, "onset_above_band_gap_eV": 0.01, "onset_of_direct_absorption_at_10_per_μm_eV": 1.62, "direct_absorption_at_589_nm_per_μm": 34, "efficiency_of_an_ideal_solar_cell_0.5_μm_thick_by_direct_absorption_percent": 31.9}, "structure": {"cell": {"a": 6.798, "c": 7.908}, "sites": [["Ag", "2a", 0, 0, 0], ["Ag", "8g", 0.0795, 0.2555, 0.6388], ["Co", "2c", 0, 0.5, 0.25], ["F", "8g", 0.0562, 0.2203, 0.3138], ["F", "8g", 0.0568, 0.3055, 0.9787]], "relaxed_in": "r²SCAN+U (U = 2.3 eV on Co)", "starting_structure": "a calculated one from the Alexandria database"}, "ground_state": {"method": "r²SCAN+U", "program": "dft", "energy_above_hull_meV_per_atom": 40, "magnetic_order": "ferromagnetic"}, "notes_on_the_results": {"notes": ["Every transition is moved up by 0.80 eV, which makes the least direct gap 1.45 eV, as in HSE06. That is also its band gap, to within 0.02 eV.", "The transition across r²SCAN+U's least direct gap, at a point near k = (0.04, 0, 0.63), is weak: its Kane energy 2|p|²/m is 0.03 eV, as a mean over polarisations (0.00 across c and 0.07 along c). No transition at that point up to 3.0 eV higher has a mean Kane energy of 1 eV.", "The polarisations' onsets lie close together: their spread, from where one reaches 1 per μm to where all do, is 0.01 eV.", "Up to 8 eV, the mean ε₂, smoothed by 0.1 eV, has peaks of 6.7 at 2.0 eV and 2.0 at 5.8 eV.", "Light of 589 nm lies above the direct gap, so the index there is the real part of a complex one, which we haven't tested and which can change fast with the wavelength. The mean index doesn't rise from 656 nm to 486, where it is 2.77 and 1.36, so it has no Abbe number.", "The mean indices, the absorption, its onsets and the efficiency are from n and k averaged over the three principal polarisations, whose permittivities are the eigenvalues of the complex tensor. The electronic permittivity is the mean of those eigenvalues in the static limit, and so needn't be the mean index squared. At 589 nm the three polarisations have indices of 1.46, 1.46 and 1.72, and coefficients 4πk/λ of 49, 49 and 4.3 per μm. Where the polarisations differ much, a real film or powder can be far from their mean, depending on its grains' size and orientation. Strong transitions at lower photon energies push at least one polarisation's ε₁ near or below zero there. Local fields and those transitions' lifetimes would move and weaken that resonance, so the values at this wavelength are only rough.", "Sunlight (AM1.5G) offers 31.1 mA/cm² above the band gap of 1.44 eV, of which a film 500 nm thick on a mirror, with no reflection at its front, absorbs 30.3. With only the radiative loss of a perfect absorber with that gap, a film's efficiency would be 31.9%. That is as uncertain as the absorption near the edge.", "The shift exceeds the gap that it corrects, so the strength of the absorption near the edge is uncertain. Where that absorption is strong, the index is uncertain too, even at long wavelengths. In a magnet one shift for all transitions is crude, and those within an ion's own shell, which colour many such crystals, are missing.", "The remaining notes are on the crystal's structure and ground state.", "The crystal's relaxation moved far from the starting structure.", "The crystal has moments on Ag, which has no U, and in our tests on such compounds the gap in r²SCAN+U was typically a third of HSE06's."]}, "run_times": {"this_property": ["HSE06 single point with band energies (14 atoms, 45 k-points, bands at 5 k-points, spin-polarised): 58 s on 16 vCPUs (AMD EPYC).", "r²SCAN+U single point with independent-particle optics (14 atoms, 256 k-points, 132 bands, k·p interpolation between the k-points, spin-polarised): 52 s on 16 vCPUs (AMD EPYC).", "r²SCAN+U single point with independent-particle optics (14 atoms, 256 k-points, 1 k-point for the optics, 24 empty bands, spin-polarised): 45 s on 16 vCPUs (AMD EPYC).", "Together these used 41 vCPU-minutes."]}}